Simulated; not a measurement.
{"formula": "BaPbF6", "space_group": "R-3", "property": "point defect", "of": {"defect": "La on Ba's site"}, "method": {"name": "r²SCAN supercell at one k-point, searched from several starting structures in PBEsol, relaxed in VASP, given its energies by single points in our DFT code, corrected for its size, and set against HSE06's band edges", "program": "VASP 6.6.1 for the supercells' structures, with our DFT code for their energies, our DFT code for the band edges and the permittivity, and pydefect 0.10.1 for the correction", "known_error": "Twenty donors' levels were 0.15 eV from measured ones on average, but the seven deeper than 0.1 eV were 0.4 off and the worst 1.4; formation energies were 0.5 eV off for Schottky and Frenkel pairs, nearly all in halides, and a like calculation of neutral oxygen vacancies was 0.8 eV off. All those tests but the oxygen vacancies' had VASP's energies for the supercells, and not our DFT code's. The cells weren't relaxed again in our DFT code, which would usually change the energies only slightly."}, "notes": ["Charges from +2 to −1 were calculated, in a supercell of 64 atoms whose images lie 10.0 Å apart. There, at one mean-value k-point, away from Γ, VASP relaxed 13 defect structures with PBEsol, and then, with r²SCAN, the best at each charge that the defect held. A relaxation stops, often at its first step in the second functional, once it is predicted to gain under 4 meV more in the first or 8 meV in the second, and that gain is counted. One that runs out of steps may have up to 50 meV left. The size correction (after Kumagai and Oba) uses a static permittivity of 9.2 to 9.9 by axis.", "Where La has a partly filled d or f shell, its levels are less sure, since r²SCAN misplaces such a shell.", "Only the nearest neighbours are listed, so longer bonds may be left out. In such a compound of Pb, HSE06's gap may be too wide as well as too narrow, and the levels' depths err with it. The edges' error also passes into the formation energies of charged states, and of those with a shallow or localised carrier.", "The remaining notes are on the crystal's structure and ground state.", "The gap of a halide in r²SCAN is typically 25 to 35% too narrow, by our tests."], "caution": "Some of these results are doubtful; see the notes after them.", "structure": {"cell": {"a": 7.449, "c": 7.517}, "sites": [["Ba", "3a", 0, 0, 0], ["Pb", "3b", 0, 0, 0.5], ["F", "18f", 0.059, 0.2379, 0.6768]], "relaxed_in": "r²SCAN", "starting_structure": "a calculated one from the Materials Cloud three-dimensional crystals database, as copied in the data set Massive Atomic Diversity"}, "values": {"host_band_gap_eV": 5.36, "stable_charges": null, "transition_levels": [{"charges": "+1/0", "above_valence_band_eV": null, "below_conduction_band_eV": null}, {"charges": "0/-1", "above_valence_band_eV": null, "below_conduction_band_eV": null}], "formation_energy_with_fermi_level_at_valence_band_top_eV": {"+1": -2.41, "0": null, "-1": 6.14}, "formation_energy_with_fermi_level_in_mid_gap_eV": null, "growth_for_these_energies": {"favours_the_defect": "most", "chemical_potentials_from_elements_at_0_K_eV": {"La": -13.48, "Ba": -9.91}, "in_equilibrium_with": ["solid LaF₃ from the Materials Project", "solid PbF₃ from our own calculations"]}, "unpaired_electrons": {"+1": 0, "0": 1, "-1": 0}}, "ground_state": {"method": "r²SCAN", "program": "our DFT code", "energy_above_hull_meV_per_atom": 0, "magnetic_order": "none"}, "notes_on_the_results": {"notes": ["Aligned by the mean electrostatic potential, HSE06's valence-band top lies 0.98 eV below r²SCAN's, and its conduction-band bottom 0.37 eV above r²SCAN's, whose gap is 4.01 eV with the supercell's settings. These values leave out spin–orbit coupling, which widens the ground state's gap by 0.02 eV. Unless it is said below, a deep level stays put while those edges move, so its depth changes by that edge's shift.", "The formation energies and levels are from single points in our DFT code with r²SCAN, at the same k-point, on the structures that VASP relaxed: the perfect cell's and the defect's at charges of +2, +1, 0 and −1, and also as the trapped electron distorts it. The elements' energies are our DFT code's too, as the chemical potentials are. The structures, the spins, the orbitals that decide which states count and the relaxation that follows a capture are VASP's. So are r²SCAN's own gap and band edges above.", "The charges' crossing (+1/−1) lies 4.27 eV above the valence-band top.", "At a charge of +1, it has 12 F at 2.61 to 2.70 Å, where Ba had 12 F at 2.80 to 2.91 Å. At a charge of +2, with one unpaired electron and 67% of the atoms' spin on six F, it has 12 F at 2.58 to 2.71 Å, where Ba had 12 F at 2.80 to 2.91 Å. At a charge of −1, it has 11 F at 2.32 to 3.02 Å, where Ba had 12 F at 2.80 to 2.91 Å (of which 1 F is now 3.20 Å away), and lies 0.3 Å off the site. At a charge of 0 the defect has the localised electron. 36% of its orbital is on one Pb, with 60% in all on six F nearby. The Pb's 6 bonds to F, of 2.08 to 2.10 Å, lengthen by between 0.12 and 0.18 Å.", "The following capture's numbers are only for information, and aren't settled, since the energy of one of its two charges isn't. At a charge of 0 the defect can capture a hole from the valence-band top, which frees 3.62 eV. The atoms then move, by 3.3 amu^½ Å in mass-weighted distance, and give 1.64 eV to phonons, so the emission peaks at 1.99 eV. Of that relaxation, 0.51 eV is the correction for the cell's size, mostly for the ions' polarisation beyond it. The motion and its forces are only those within the cell. By the forces that set off that motion, the phonons' mean energy is 43 meV, and so the Huang–Rhys factor is 38. That makes the band 0.63 eV wide at half its height in the cold, and 0.76 eV at 300 K. The two states' parabolas cross 0.60 eV up, which is the classical barrier to capture without light. Any error in HSE06's gap passes into these energies.", "At a charge of +2, but for the move of the valence-band top to HSE06's, holes are bound hardly more deeply than in the perfect crystal, if at all, and may lie on the host. So that charge isn't counted. At a charge of 0 the electron is loosely trapped. In our tests such ones came out up to 1.1 eV deeper than in HSE06, so that charge's energy and levels aren't settled. That charge may be the lowest in mid-gap, so the energy there isn't settled. Whether a charge more positive than +1 is stable isn't known, since that turns on an energy that this method can't give.", "These numbers aren't settled, and are only for information. The charges that came out stable are +2, +1, 0 and −1. With the Fermi level at the valence-band top, the formation energy came out at −3.09 eV at a charge of +2 and 1.22 eV at 0. A localised carrier's energy is from an orbital of the distorted cell without it, and moves with its band edge from r²SCAN to HSE06. Counted from the valence-band top, the runs put the level (+2/+1) at 0.69 eV, the level (+1/0) at 3.62 eV and the level (0/−1) at 4.92 eV. In mid-gap the formation energy came out at 0.27 eV.", "F₂ is taken as no richer than at 1000 K and 1 bar, and all else is at 0 K. With the Fermi level less than 2.41 eV above the valence-band top its energy is below zero, so it would form until it had pushed the Fermi level back."]}, "run_times": {"this_property": ["Our DFT code, r²SCAN single point (8 atoms, 81 k-points): 6 s on 4 vCPUs (AMD EPYC).", "Our DFT code, HSE06 single point with band energies (8 atoms, 54 k-points, bands at 2 k-points): 19 s on 16 vCPUs (AMD EPYC).", "Our DFT code, r²SCAN single point with band energies (8 atoms, 160 k-points, bands at 4 k-points): 8 s on 4 vCPUs (AMD EPYC).", "Our DFT code, r²SCAN DFPT Γ-point phonons, permittivity and Born charges with their ground state (8 atoms, 81 k-points, further k-points of its own for the field's response): 16 s on 16 vCPUs (AMD EPYC).", "pydefect, finite-size charge corrections, 21 runs: 2 to 3 s each on 4 vCPUs, summing to 45 s.", "Our DFT code, r²SCAN single point, 6 runs (64 atoms, 1 k-point): from 50 s to 2.2 min (spin-polarised, charged cell) on 4 vCPUs (Intel Xeon), summing to 7.8 min.", "Our DFT code, r²SCAN single point with band energies (8 atoms, 160 k-points, bands at 18 k-points): 20 s on 4 vCPUs (Intel Xeon).", "Its runs, timed or not, include those on the perfect crystal, and any on an element, but not those behind its hull of competing phases."]}}